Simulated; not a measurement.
{"formula": "Cr2O3", "space_group": "R-3c", "property": "the elastic constants, and the bulk, shear and Young's moduli", "method": {"name": "small strains, starting from the crystal as relaxed in LDA", "program": "our DFT code", "run_in": "LDA", "as_run": ["Our DFT code strained the relaxed crystal, in LDA."], "by_quantity": ["bulk modulus: LDA, Hill's mean"], "in_general": "The cell is strained slightly along each independent direction, its atoms are relaxed, and the elastic constants are read from the stresses, in the ground state's own method and magnetic order. The moduli are Hill's means for a dense polycrystal at 0 K. They say how a perfect crystal gives at first, and nothing of when it yields or breaks. Our DFT code, VASP or ABINIT gives the forces and stresses, and our own scripts fit the constants to them. Outside our DFT code they also relax the atoms, and they correct VASP's stress for its cutoff."}, "notes": ["Our DFT code strained the relaxed crystal, in LDA."], "caution": "Some of these results are doubtful; see the notes after them.", "structure": {"cell": {"a": 4.72, "c": 13.778}, "sites": [["Cr", "12c", 0, 0, 0.1588], ["O", "18e", 0.3222, 0, 0.25]], "relaxed_in": "LDA", "starting_structure": "a measured one from the Crystallography Open Database"}, "values": {"bulk_modulus_in_GPa": 227, "shear_modulus_in_GPa": 87, "Young's_modulus_in_GPa": 232}, "notes_on_the_results": {"notes": ["Elastic constants in GPa (atoms relaxed under strains of about 1%, x along a and y in the plane of a and b): C₁₁ = 281, C₁₂ = 153, C₁₃ = 217, C₃₃ = 395, C₄₄ = 172, C₁₄ = −50.0.", "A polycrystal, by Hill's mean: bulk modulus 227 GPa, shear modulus 87.1 GPa, Young's modulus 232 GPa, Poisson's ratio 0.33. The crystal is so anisotropic that the mean is only a rough guide, since Reuss's and Voigt's bounds put the shear modulus between 67.9 and 106 GPa."]}, "run_times": {"this_calculation": ["Our DFT code, LDA relaxation in a fixed cell for the elastic constants, 5 runs (10 atoms, 675 k-points, spin-polarised): from 13 s (1 step) to 1.8 min (5 steps) on 16 vCPUs, summing to 6.3 min."]}}